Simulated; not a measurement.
{"material": "amorphous SiO₂/largely crystalline HfO₂ with an oxide layer of Ga", "family": "dipole layers between amorphous silica and largely crystalline hafnia", "design": {"dopant": "Ga", "codopant": null, "share": 50}, "added_cations_1e14_per_cm2": {"Ga": 7.26}, "method": "Learned potentials made this structure. NEP89 quenched the two films, and PET-MAD relaxed them, and then, with every mass set to 25 u, melted the middle of the stack at 5000 K, held it at 3200 K for 4.5 ps, cooled it to 1400 K in 9 ps and then to 100 K, and relaxed it. r²SCAN at 500 eV (PAW, Γ point, dipole correction) then relaxed it for up to 12 steps, towards 0.12 eV/Å. Atoms tagged 0 stayed where the potentials put them, and those tagged 2 moved as one body. The undoped stacks' and crystalline oxides' values were calculated beforehand in the DFT code, with the same PAW files. A threshold shift is the vacuum step of a blank, which is the same stack with a layer of HfO₂, less this stack's.", "check_against_measurements": "This method missed its check: for six elements, differences between mean shifts were 0.32 V off, where 0.25 was allowed and predicting no change gives 0.44. That supports a large change's direction, and not its size. The other quantities are unchecked. No measured shift was compared for Ga.", "limits": "There is no silicon channel, gate metal or fixed charge, and the layer was put at the interface by hand. The potentials have no explicit long-range electrostatics. PET-MAD's energies favour large dipoles more than r²SCAN's do, so it probably exaggerates differences between layers. The slab's free faces can set its gap. The melt's height is fixed by an assumed volume for each oxide, which the added thickness mostly repeats.", "note": "This is one small glass. Its step scatters from glass to glass by 0.6 to 1.2 V, depending on the layer, so only the mean of many is a prediction. A state's shares are as the DFT code divides it among the atoms, and another division would give other shares.", "zero_of_the_shifts": "The blank only adds HfO₂ to HfO₂, which should shift nothing, yet its vacuum step lies 0.26 ± 0.05 V from that of the stack with no layer, for an unknown cause. So the zero of these shifts is unsure by about that much, and those from the blank were mostly more negative than the measured ones.", "threshold_shift_of_all_cells_V": {"mean": 0.137, "standard_error": 0.067, "cells": 128, "mean_from_the_stack_with_no_layer": 0.402}, "r2SCAN": {"vacuum_step_hafnia_less_silica_eV": -0.725, "slab_gap_eV": 3.019, "highest_filled_state_shares": {"Si": 0.0, "O": 0.94, "Hf": 0.05, "Ga": 0.0}, "lowest_empty_state_shares": {"Si": 0.06, "O": 0.49, "Hf": 0.19, "Ga": 0.26}, "threshold_shift_V": -0.802, "largest_force_left_eV_per_angstrom": 0.112, "dopants": {"Ga": {"effective_coordination_number": 3.77, "oxygen_bond_angstrom": 1.845, "share_of_its_oxygens_on_Si": 0.53, "share_of_its_oxygens_on_Hf": 0.53}}, "Si_O_Si_bridges": 41, "oxygens_on_one_Si": 14, "O_O_bonds": 0}, "structure_from_the_learned_potentials": {"cell_angstrom": [10.5, 10.5, 29.0], "elements": "Si Si O O Si O Si O Si Si O O O O O O Si O O Si O O Si O O O O O Si O O O O Si O O Si Si O O Si O Si Si O O Si Si O O O O O O Si O O O O O O O Si O O Si O Si Si O O Si O O O Hf Hf O Hf Hf O Hf Hf O O O O O O Hf O O O O O O O O O Hf Hf O O O Hf Hf O O O Hf O O O O Hf O Hf O O Hf Hf O Hf Hf Hf Hf O O O O O Hf O Hf O O O O O Hf O O O Hf Ga O O O O O O O Ga O Ga Ga Ga O O Ga O O Ga Ga", "tags": "10101111000111100010000110110000000110011110001110101001110001100001000111221222111212212211122122212112111212222121112212112121112222112121112211111111111111111111", "positions_angstrom": [[0.956, 3.325, 12.124], [3.743, 7.962, 6.37], [9.697, 8.094, 15.083], [6.683, 7.696, 8.265], [9.048, 4.786, 13.784], [1.165, 7.766, 9.732], [8.029, 9.764, 11.19], [2.708, 5.622, 9.414], [7.82, 4.75, 7.423], [2.595, 2.684, 7.699], [5.491, 1.182, 6.536], [1.208, 6.702, 13.667], [2.332, 5.594, 16.009], [4.053, 9.133, 12.559], [6.736, 9.873, 10.223], [7.615, 5.301, 8.941], [2.109, 6.927, 8.679], [10.08, 1.79, 8.535], [6.586, 6.646, 10.766], [6.416, 6.373, 9.149], [4.412, 10.348, 8.498], [3.906, 3.559, 8.018], [4.159, 0.345, 6.962], [8.594, 0.51, 12.056], [7.867, 8.456, 12.148], [9.396, 4.462, 7.259], [4.964, 3.649, 13.08], [4.704, 0.699, 11.114], [6.806, 7.455, 6.653], [1.114, 6.364, 7.547], [6.284, 1.548, 9.032], [2.072, 2.208, 9.135], [2.573, 7.153, 5.518], [4.028, 4.717, 9.139], [5.128, 5.672, 8.486], [0.221, 3.098, 10.73], [10.053, 8.012, 9.769], [6.64, 1.864, 7.467], [7.368, 5.939, 6.397], [1.065, 1.911, 12.962], [2.218, 1.779, 14.169], [10.494, 4.218, 13.117], [0.606, 8.087, 14.175], [9.496, 8.738, 6.725], [3.752, 9.564, 6.07], [1.523, 3.654, 7.026], [4.582, 0.145, 12.674], [0.645, 1.846, 9.74], [4.483, 4.182, 10.586], [0.493, 5.216, 5.33], [8.442, 5.894, 12.792], [6.892, 3.44, 7.19], [3.515, 1.095, 13.507], [9.544, 8.254, 8.286], [1.056, 6.641, 5.955], [9.262, 6.859, 10.583], [9.502, 9.389, 10.472], [0.914, 0.571, 10.646], [3.296, 7.754, 7.934], [2.926, 1.389, 6.808], [8.011, 1.134, 7.07], [0.467, 9.359, 13.211], [4.007, 4.513, 12.112], [10.473, 7.84, 5.772], [5.292, 7.533, 6.037], [9.605, 1.288, 7.041], [10.063, 10.273, 6.66], [5.467, 0.332, 9.726], [0.107, 3.94, 6.322], [7.954, 8.522, 6.183], [10.096, 2.412, 5.933], [7.979, 6.918, 11.617], [0.17, 2.248, 19.987], [8.611, 5.87, 19.546], [1.867, 4.005, 21.853], [8.586, 0.504, 23.235], [6.38, 2.191, 17.891], [4.585, 7.51, 21.66], [3.34, 0.506, 23.245], [6.001, 2.256, 22.134], [8.384, 8.405, 18.578], [6.093, 7.203, 15.665], [3.938, 4.012, 16.275], [9.837, 4.008, 21.649], [7.716, 0.791, 17.99], [9.836, 0.507, 21.653], [4.636, 2.26, 23.611], [5.837, 9.222, 19.906], [4.586, 0.51, 21.657], [0.753, 5.756, 22.135], [5.272, 5.234, 15.419], [1.491, 0.97, 15.317], [5.747, 5.709, 20.006], [9.835, 7.508, 21.65], [1.866, 7.508, 21.855], [2.483, 1.199, 19.143], [9.884, 2.259, 23.609], [7.444, 9.257, 23.659], [7.443, 5.752, 23.664], [0.036, 10.262, 15.838], [6.001, 9.256, 22.137], [2.989, 3.926, 18.044], [6.322, 7.277, 13.755], [2.193, 2.257, 23.67], [9.901, 7.641, 19.517], [6.833, 9.522, 18.109], [0.041, 0.118, 17.66], [2.194, 9.257, 23.669], [0.464, 9.304, 20.006], [3.338, 7.506, 23.247], [7.115, 0.506, 21.843], [4.586, 4.014, 21.659], [1.866, 0.506, 21.857], [3.245, 9.11, 19.733], [0.753, 2.256, 22.138], [5.452, 4.275, 17.891], [7.058, 5.623, 18.41], [0.239, 4.286, 17.872], [9.885, 9.253, 23.609], [8.59, 7.503, 23.236], [9.688, 3.957, 19.452], [7.442, 2.254, 23.658], [4.118, 0.344, 19.597], [4.32, 7.536, 19.48], [0.752, 9.256, 22.138], [1.7, 5.593, 18.315], [7.116, 4.006, 21.844], [5.182, 0.46, 17.883], [0.194, 7.022, 17.668], [7.852, 3.624, 18.513], [7.112, 7.504, 21.851], [3.338, 4.006, 23.246], [9.884, 5.754, 23.606], [8.589, 4.004, 23.234], [3.18, 5.786, 19.837], [5.423, 2.313, 19.78], [4.635, 5.757, 23.621], [7.761, 6.238, 16.555], [2.192, 5.757, 23.666], [4.346, 4.174, 19.607], [8.855, 0.395, 15.024], [0.559, 5.773, 20.004], [4.637, 9.259, 23.615], [5.998, 5.754, 22.142], [4.585, 7.552, 13.209], [6.021, 0.257, 13.444], [9.908, 5.273, 15.132], [5.514, 2.646, 15.913], [1.531, 8.672, 15.439], [3.918, 6.067, 12.458], [2.405, 4.006, 12.161], [6.768, 9.146, 16.009], [1.272, 5.058, 14.568], [4.204, 7.776, 15.121], [9.513, 6.698, 16.311], [6.121, 3.771, 14.458], [0.745, 0.59, 19.271], [2.466, 3.334, 14.795], [7.908, 3.756, 14.203], [2.759, 7.508, 16.12], [2.973, 7.239, 17.872], [5.746, 7.378, 17.884], [10.404, 0.098, 12.032], [7.263, 10.259, 14.609]]}, "structure_after_r2SCAN": {"cell_angstrom": [10.5, 10.5, 29.0], "elements": "Si Si O O Si O Si O Si Si O O O O O O Si O O Si O O Si O O O O O Si O O O O Si O O Si Si O O Si O Si Si O O Si Si O O O O O O Si O O O O O O O Si O O Si O Si Si O O Si O O O Hf Hf O Hf Hf O Hf Hf O O O O O O Hf O O O O O O O O O Hf Hf O O O Hf Hf O O O Hf O O O O Hf O Hf O O Hf Hf O Hf Hf Hf Hf O O O O O Hf O Hf O O O O O Hf O O O Hf Ga O O O O O O O Ga O Ga Ga Ga O O Ga O O Ga Ga", "tags": "10101111000111100010000110110000000110011110001110101001110001100001000111221222111212212211122122212112111212222121112212112121112222112121112211111111111111111111", "positions_angstrom": [[0.744, 3.306, 12.111], [3.743, 7.962, 6.37], [9.318, 8.069, 14.969], [6.683, 7.696, 8.265], [8.753, 4.732, 13.75], [1.142, 7.75, 9.734], [7.976, 9.775, 11.173], [2.704, 5.618, 9.394], [7.82, 4.75, 7.423], [2.595, 2.684, 7.699], [5.491, 1.182, 6.536], [0.829, 6.701, 13.532], [1.991, 5.578, 15.859], [3.871, 9.16, 12.404], [6.658, 9.865, 10.237], [7.615, 5.301, 8.941], [2.109, 6.927, 8.679], [10.08, 1.79, 8.535], [6.517, 6.667, 10.748], [6.416, 6.373, 9.149], [4.412, 10.348, 8.498], [3.906, 3.559, 8.018], [4.159, 0.345, 6.962], [8.505, 0.57, 11.972], [7.798, 8.474, 12.145], [9.396, 4.462, 7.259], [4.656, 3.653, 13.103], [4.612, 0.76, 11.062], [6.806, 7.455, 6.653], [1.114, 6.364, 7.547], [6.284, 1.548, 9.032], [2.072, 2.208, 9.135], [2.573, 7.153, 5.518], [4.028, 4.717, 9.139], [5.128, 5.672, 8.486], [0.104, 3.062, 10.682], [10.028, 8.014, 9.78], [6.64, 1.864, 7.467], [7.368, 5.939, 6.397], [0.827, 1.872, 12.931], [1.995, 1.716, 14.141], [10.218, 4.152, 13.09], [0.246, 8.07, 14.103], [9.496, 8.738, 6.725], [3.752, 9.564, 6.07], [1.523, 3.654, 7.026], [4.389, 0.167, 12.593], [0.643, 1.829, 9.731], [4.373, 4.152, 10.602], [0.493, 5.216, 5.33], [8.223, 5.864, 12.753], [6.892, 3.44, 7.19], [3.276, 1.072, 13.412], [9.544, 8.254, 8.286], [1.056, 6.641, 5.955], [9.208, 6.876, 10.601], [9.445, 9.39, 10.457], [0.885, 0.544, 10.628], [3.296, 7.754, 7.934], [2.926, 1.389, 6.808], [8.011, 1.134, 7.07], [0.212, 9.384, 13.194], [3.778, 4.519, 12.083], [10.473, 7.84, 5.772], [5.292, 7.533, 6.037], [9.605, 1.288, 7.041], [10.063, 10.273, 6.66], [5.433, 0.353, 9.727], [0.107, 3.94, 6.322], [7.954, 8.522, 6.183], [10.096, 2.412, 5.933], [7.896, 6.946, 11.601], [-0.414, 2.229, 19.912], [8.058, 5.859, 19.479], [1.223, 3.989, 21.782], [7.943, 0.488, 23.164], [5.89, 2.167, 17.868], [3.941, 7.493, 21.588], [2.696, 0.49, 23.173], [5.357, 2.239, 22.063], [7.85, 8.404, 18.543], [5.73, 7.224, 15.584], [3.546, 4.033, 16.212], [9.194, 3.992, 21.578], [7.217, 0.769, 17.987], [9.192, 0.491, 21.581], [3.992, 2.243, 23.54], [5.254, 9.188, 19.837], [3.942, 0.494, 21.586], [0.11, 5.74, 22.063], [4.938, 5.248, 15.389], [1.279, 0.869, 15.268], [5.183, 5.7, 19.923], [9.191, 7.491, 21.578], [1.222, 7.492, 21.783], [1.94, 1.231, 19.119], [9.24, 2.242, 23.538], [6.8, 9.241, 23.587], [6.8, 5.736, 23.592], [-0.26, 10.24, 15.768], [5.357, 9.24, 22.065], [2.49, 3.934, 17.927], [6.058, 7.323, 13.694], [1.549, 2.24, 23.599], [9.354, 7.617, 19.454], [6.307, 9.516, 18.067], [-0.369, 0.094, 17.575], [1.55, 9.24, 23.598], [-0.118, 9.296, 19.937], [2.694, 7.49, 23.175], [6.472, 0.49, 21.772], [3.942, 3.997, 21.588], [1.222, 0.49, 21.785], [2.683, 9.09, 19.573], [0.109, 2.24, 22.067], [4.941, 4.252, 17.846], [6.531, 5.618, 18.332], [-0.269, 4.273, 17.797], [9.241, 9.236, 23.538], [7.946, 7.486, 23.164], [9.156, 3.953, 19.369], [6.799, 2.237, 23.586], [3.562, 0.327, 19.511], [3.784, 7.518, 19.398], [0.108, 9.239, 22.066], [1.18, 5.578, 18.248], [6.472, 3.99, 21.773], [4.669, 0.458, 17.817], [-0.283, 7.032, 17.61], [7.342, 3.624, 18.428], [6.469, 7.488, 21.78], [2.694, 3.99, 23.174], [9.241, 5.737, 23.535], [7.945, 3.987, 23.162], [2.615, 5.763, 19.778], [4.869, 2.3, 19.736], [3.992, 5.741, 23.55], [7.355, 6.23, 16.499], [1.549, 5.74, 23.594], [3.787, 4.156, 19.534], [8.574, 0.386, 14.956], [0.002, 5.743, 19.925], [3.994, 9.242, 23.544], [5.355, 5.738, 22.071], [4.334, 7.58, 13.092], [5.794, 0.272, 13.406], [9.586, 5.26, 15.082], [5.148, 2.641, 15.876], [1.148, 8.587, 15.408], [3.678, 6.084, 12.362], [2.168, 4.027, 12.138], [6.39, 9.164, 15.975], [0.932, 5.086, 14.447], [3.853, 7.788, 14.986], [9.095, 6.695, 16.22], [5.807, 3.763, 14.474], [0.209, 0.578, 19.234], [2.185, 3.259, 14.744], [7.588, 3.733, 14.151], [2.437, 7.466, 16.013], [2.53, 7.164, 17.763], [5.265, 7.373, 17.784], [10.316, 0.191, 12.02], [6.977, 10.248, 14.608]]}, "run_times": ["melt and quench of 2 cells with the learned potential PET-MAD, 64 runs (164 atoms): 2,658 to 6,344 s each on 4 vCPUs (AMD EPYC, Intel Xeon).", "r²SCAN relaxation, 128 runs (164 atoms): 89 to 1,094 s each on 16 vCPUs (AMD EPYC, Intel Xeon).", "HSE06 single point, 4 runs (164 atoms): 358 to 728 s each on 16 vCPUs (AMD EPYC, Intel Xeon)."]}